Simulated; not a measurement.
{"formula": "C16H18N2O", "space_group": "P-1", "property": "orbital make-up of the electronic states", "method": {"name": "r²SCAN+rVV10, with Löwdin's projections of the states", "program": "our DFT code", "known_error": "In our tests on 61 crystals, our DFT code and VASP agreed within 0.05 eV on a centre and 1 point on a share nine times in ten, but another choice of orbitals often changes a share by 10 to 60% of itself, and typically moves a centre by 0.1 eV, or by 0.3 for an early metal's d and 0.7 for a metal's p."}, "notes": ["Our DFT code projects the states on free atoms' orbitals, made orthogonal by Löwdin's method, and our own script averages over energy, so counts and shares are approximate.", "A shell's centre is the mean energy of the middle 80% of its filled states, over all its element's atoms, and its marks are the means around their 10% and 90% points. Its count includes its share of the bonds, so a formally empty shell has one too.", "Energies are from the valence-band top, and states are counted down to −12 eV. A shell may have gaps between its marks, so its centre is a mean and needn't be a level. Weight in a distant band can pull a mark far out, and the centre too.", "The shares of the highest filled and the lowest empty state are means over any states that are degenerate with them. Those within 0.3 eV can differ, since a flatter band nearby can outweigh that state.", "The rest of the states lies in shells that aren't named, such as most elements' outer s, or in no orbital, as between the atoms.", "The remaining notes are on the crystal's structure and ground state.", "In a crystal of molecules, the gap in r²SCAN+rVV10 was typically 35 to 45% narrower than by G₀W₀ in our tests."], "caution": "Some of these results are doubtful; see the notes after them.", "structure": {"cell": {"a": 8.7, "b": 9.311, "c": 9.473, "alpha": 112.84, "beta": 101, "gamma": 102.47}, "sites": [["C", "2i", -0.0072, 0.3805, 0.3177], ["C", "2i", 0.0483, 0.5325, 0.7663], ["C", "2i", 0.0747, 0.5851, 0.226], ["C", "2i", 0.1101, 0.0522, 0.8074], ["C", "2i", 0.1581, 0.4085, 0.392], ["C", "2i", 0.1587, 0.0303, 0.6709], ["C", "2i", 0.1718, 0.2044, 0.9428], ["C", "2i", 0.2398, 0.6135, 0.3014], ["C", "2i", 0.2817, 0.5247, 0.3826], ["C", "2i", 0.2681, 0.1615, 0.6658], ["C", "2i", 0.2824, 0.3347, 0.9395], ["C", "2i", 0.2903, 0.2202, 0.4531], ["C", "2i", 0.33, 0.3143, 0.803], ["C", "2i", 0.323, 0.9307, 0.1664], ["C", "2i", 0.4514, 0.8265, 0.8021], ["C", "2i", 0.4422, 0.1017, 0.2782], ["H", "2i", 0.023, 0.9499, 0.8082], ["H", "2i", 0.0413, 0.6532, 0.1613], ["H", "2i", 0.1028, 0.709, 0.6735], ["H", "2i", 0.1124, 0.9123, 0.5647], ["H", "2i", 0.135, 0.222, 0.05], ["H", "2i", 0.1295, 0.3163, 0.5563], ["H", "2i", 0.1771, 0.5569, 0.826], ["H", "2i", 0.2419, 0.8904, 0.2277], ["H", "2i", 0.2478, 0.9296, 0.0592], ["H", "2i", 0.3375, 0.7066, 0.2991], ["H", "2i", 0.3296, 0.4541, 0.0436], ["H", "2i", 0.372, 0.7012, 0.7181], ["H", "2i", 0.3738, 0.9018, 0.8428], ["H", "2i", 0.4099, 0.5473, 0.4418], ["H", "2i", 0.3918, 0.8446, 0.1289], ["H", "2i", 0.4144, 0.4168, 0.8001], ["H", "2i", 0.4715, 0.1763, 0.0941], ["H", "2i", 0.483, 0.8973, 0.6145], ["O", "2i", 0.3467, 0.2127, 0.3298], ["N", "2i", 0.1976, 0.3244, 0.4828], ["N", "2i", 0.3188, 0.1363, 0.5293]], "relaxed_in": "r²SCAN+rVV10", "starting_structure": "a measured one from the Crystallography Open Database"}, "values": {"filled_shells": {"C 2p": {"electrons_per_atom": 2.8, "centre_eV": -4.92, "lower_mark_eV": -9.4, "upper_mark_eV": -1.3}, "H 1s": {"electrons_per_atom": 0.7, "centre_eV": -5.61, "lower_mark_eV": -9.8, "upper_mark_eV": -3.2}, "O 2p": {"electrons_per_atom": 4.4, "centre_eV": -4.98, "lower_mark_eV": -10.1, "upper_mark_eV": -1.6}, "N 2p": {"electrons_per_atom": 3.8, "centre_eV": -4.63, "lower_mark_eV": -10.3, "upper_mark_eV": -0.4}}, "shares_within_0.3_eV_of_the_valence_band_top_percent": {"C 2p": 56, "N 2p": 39, "O 2p": 1, "the rest": 3}, "shares_within_0.3_eV_of_the_conduction_band_bottom_percent": {"C 2p": 87, "H 1s": 3, "N 2p": 2, "the rest": 8}, "shares_of_the_highest_filled_state_percent": {"C 2p": 58, "N 2p": 37, "O 2p": 1, "the rest": 3}, "shares_of_the_lowest_empty_state_percent": {"C 2p": 85, "H 1s": 3, "N 2p": 3, "O 2p": 1, "the rest": 8}}, "ground_state": {"method": "r²SCAN+rVV10", "program": "our DFT code", "energy_above_hull_meV_per_atom": 158, "magnetic_order": "none"}, "notes_on_the_results": {"notes": ["What a shell has below the lowest energy that is counted, as in the 2s bands of N, O and F, is left out, so its count can be short. That limit may run through a band here, so the marks and centres of O 2p and N 2p may depend on it.", "The remaining notes are on the crystal's structure and ground state.", "Its volume ends 9% smaller than in the measured structure from which it began. The calculation leaves out thermal and zero-point expansion."]}, "run_times": {"this_property": ["Our DFT code, r²SCAN+rVV10 single point with density of states (74 atoms, 3×3×3 k-mesh, 7×7×7 k-mesh for the density of states): 5.1 min on 16 vCPUs (Intel Xeon)."]}}